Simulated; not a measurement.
{"property": "migration barrier, by several methods", "host": "ZnS", "host_structure": "zinc-blende", "defect": "interstitial B", "charge": -1, "unpaired_electrons": 0, "definition": "The highest point of the lowest path that was found on which the guest can travel without end in at least one direction, counted from the defect's lowest form (a form is a relaxed local minimum), at a fixed charge and spin. As for diffusion in equilibrium, the path needn't pass through that form, though a guest that starts there has to get out of it first. The guest may take a host atom's site while that atom stays beside it (within 3.3 Å for the lowest form, unless the path has a lower one, and about 4.7 Å on the way, or 0.3 Å more in the larger cell). It leaves out the energy to form the defect, and any trapping at others. That path is r²SCAN's, for travel in all three dimensions. A rough first look in r²SCAN tried the charges +3, +1 and −1. This one was taken as the lowest of those over part of the gap. It needn't be the stable one at a given Fermi level.", "in_every_method": "The structures are r²SCAN's, in fixed supercells on the host's r²SCAN lattice, and the other methods' values are at those. A method shares the doubts of those that it builds on. There is no zero-point, thermal or spin–orbit term, and the two functionals have no added dispersion term. The values are for supercells with no spin polarisation, and a state with opposite moments on two parts of the defect can be lower. A charged cell has a uniform background, and no correction, which would nearly cancel in a barrier.", "check_against_measurements": "Only the two functionals were set against measurements of anything like this defect. The search can miss a lower form or path, which no later method would mend, and a measured barrier can include trapping or be along a harder direction.", "methods": [{"method": "r²SCAN", "program": "dft", "how": "Plane-wave PAW DFT, on the host's r²SCAN lattice, with the supercell fixed and all atoms free. Forms were relaxed from many starts and joined by climbing-image elastic bands, in r²SCAN at 420 eV, in 64 sites with 2×2×2 k-points. The search then went on from its low forms and hops in 216 sites with one mean-value k-point. In all it took 127 relaxations and 94 bands in r²SCAN. r²SCAN's barrier is from single points on the deciding structures, at 520 eV with 2×2×2 k-points. Those runs were made earlier, and aren't among the times below.", "known_error": "It missed 10 loosely measured barriers of interstitials, most in nitrides, by 0.43 eV on average (at worst 1.15 too low).", "barrier_eV": 0.7}, {"method": "HSE06", "program": "dft", "how": "r²SCAN's value, plus the change from r²SCAN to HSE06 in self-consistent single points, in 64 sites at 520 eV with 2×2×2 k-points.", "known_error": "With its own structures it did about as well as r²SCAN on those.", "barrier_eV": 0.68}, {"method": "RPA+ on r²SCAN's orbitals", "program": "dft", "how": "r²SCAN's value, plus the change from r²SCAN to exact exchange with random-phase correlation and a local short-range correction, evaluated once on r²SCAN's orbitals. That is for the whole cell of 64 sites at 500 eV, without the cores' correlation, at the one k-point (½, ½, 0).", "known_error": "It wasn't checked on this sort of defect, and was no nearer than r²SCAN to other guests' measured barriers. Another k-point moved its change by up to 0.24 eV in a test with a small gap, and by 0.03 or less in four others.", "barrier_eV": 0.68, "each_run_with_its_scf": ["14.4 minutes on 32 vCPUs, with 18 GiB", "15.4 minutes on 32 vCPUs, with 18 GiB"]}, {"method": "RPA+ on HSE06's orbitals", "program": "dft", "how": "HSE06's value, plus the change from HSE06 to exact exchange with random-phase correlation and a local short-range correction, evaluated once on HSE06's orbitals. That is for the whole cell of 64 sites at 500 eV, without the cores' correlation, at the one k-point (½, ½, 0).", "known_error": "It wasn't checked on this sort of defect, and was no nearer than r²SCAN to other guests' measured barriers. Other k-points moved its change by up to 0.05 eV in five hops in Si and Ge.", "barrier_eV": 0.7, "each_run_with_its_scf": ["17.4 minutes on 32 vCPUs, with 24 GiB", "17.8 minutes on 32 vCPUs, with 24 GiB"]}, {"method": "CCSD(T) embedded in RPA+", "program": "dft", "how": "The value in RPA+ on HSE06's orbitals, plus the change when coupled cluster with singles, doubles and perturbative triples replaces it for 94 electrons on and around 1 B, 5 S and 5 Zn, in the same cell and at the same k-point. It keeps about 8 to 11 virtual natural orbitals for each occupied one, with an MP2 correction for more. The rest of the crystal stays in RPA+.", "known_error": "It wasn't checked on this sort of defect, and was no nearer than r²SCAN to other guests' measured barriers. A larger region or more virtual orbitals moved it by up to 0.03 eV in five simple closed-shell hops.", "barrier_eV": 0.7, "each_run_with_its_scf_and_rpa": ["121.4 minutes on 60 vCPUs, with 68 GiB", "155.3 minutes on 60 vCPUs, with 68 GiB"]}], "warnings_in_those_runs": {"correlation_precision": "With these settings, the correlated method runs partly below double precision."}, "structures": {"about": "r²SCAN's places in the smaller cell, in Å, of the atoms near the change, at the minimum and then at the saddle, where like atoms are paired by nearness. The saddle needn't lie beside the minimum, so the arrows needn't show a single hop, and an atom's periodic image may be nearer to the guest than the place that is shown. A star marks CCSD(T)'s region.", "unit_cell_ang": [[5.389, 0.0, 0.0], [0.0, 5.389, 0.0], [0.0, 0.0, 5.389]], "supercell_ang": [[0.0, -10.778, 0.0], [-10.778, 0.0, 0.0], [0.0, 0.0, -10.778]], "atoms": ["B* 0.00 0.00 0.00 → -0.15 1.42 -0.47", "S* -1.69 0.42 -0.42 → -1.05 -0.09 0.16", "Zn* 0.76 4.01 1.34 → 0.19 3.15 0.61", "Zn* 1.04 1.21 -1.21 → 1.62 1.18 -1.26", "Zn* 0.65 -1.32 1.33 → 0.65 -1.32 1.32", "Zn* -2.24 1.46 1.52 → -2.18 1.41 1.54", "Zn* -2.24 -1.52 -1.47 → -2.06 -1.45 -1.41", "S* 2.23 2.78 0.04 → 2.54 2.88 0.09", "S* -0.61 5.36 0.02 → -0.61 5.31 -0.01", "S* 2.07 5.36 2.72 → 2.01 5.31 2.64", "S* -0.62 2.65 2.68 → -0.67 2.66 2.79", "S -0.53 2.62 -2.62 → -0.69 2.56 -2.59", "S -3.47 -0.04 -2.84 → -3.36 -0.04 -2.71", "S -3.47 2.83 0.03 → -3.41 2.71 0.05", "Zn -1.92 3.95 -1.33 → -2.01 4.00 -1.34", "Zn -4.66 1.34 -1.34 → -4.67 1.32 -1.33"]}, "run_times": ["r²SCAN single point, in the DFT code, 2 runs (65 atoms): 13 s each on 16 vCPUs (AMD EPYC).", "HSE06 single point, in the DFT code, 2 runs (65 atoms): 99 to 116 s each on 16 vCPUs (AMD EPYC, Intel Xeon).", "RPA+ single point on r²SCAN's orbitals, in the DFT code, 2 runs (65 atoms): 868 to 928 s each on 32 vCPUs (AMD EPYC).", "RPA+ single point on HSE06's orbitals, in the DFT code, 2 runs (65 atoms): 1,043 to 1,069 s each on 32 vCPUs (AMD EPYC).", "CCSD(T) within RPA+ single point on HSE06's orbitals, in the DFT code, 2 runs (65 atoms): 7,283 to 9,319 s each on 60 vCPUs (Intel Xeon)."]}